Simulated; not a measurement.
{"formula": "ZnTa2O6", "space_group": "Pbcn", "property": "point defect", "of": {"defect": "Mn on Zn's site"}, "method": {"name": "HSE06 supercell at one k-point, with the atoms held where r²SCAN left them after a search in PBEsol, and corrected for its size", "program": "VASP 6.6.1, with our DFT code for the band gap and the permittivities, and pydefect 0.10.1 for the correction", "known_error": "Twelve levels of V to Ni in five semiconductors, none an oxide or halide, lay 0.2 eV too near the valence band on average and up to 0.75."}, "notes": ["Charges from +3 to −1 were calculated, in a supercell of 144 atoms whose images lie 10.1 Å apart. There, at one mean-value k-point, away from Γ, VASP relaxed 30 defect structures with PBEsol, and then, with r²SCAN, the best at each charge that the defect held. A relaxation stops, often at its first step in the second functional, once it is predicted to gain under 4 meV more in the first or 8 meV in the second, and that gain is counted. One that runs out of steps may have up to 50 meV left. The size correction (after Kumagai and Oba) uses a static permittivity of 27 to 52 by axis.", "Only the nearest neighbours are listed, so longer bonds may be left out.", "The remaining notes are on the crystal's structure and ground state.", "In a wide-gap oxide of Ti, V, Nb, Ta, Mo or W, the gap in r²SCAN is typically 0 to 15% below the measured edge of absorption, by our tests."], "caution": "Some of these results are doubtful; see the notes after them.", "structure": {"cell": {"a": 4.707, "b": 17.119, "c": 5.059}, "sites": [["Zn", "4c", 0, 0.1022, 0.25], ["Ta", "4c", 0, 0.444, 0.25], ["Ta", "4c", 0, 0.7802, 0.25], ["O", "8d", 0.2187, 0.4646, 0.5719], ["O", "8d", 0.2299, 0.1286, 0.5987], ["O", "8d", 0.239, 0.2106, 0.0738]], "relaxed_in": "r²SCAN", "starting_structure": "a measured one from the Crystallography Open Database"}, "values": {"host_band_gap_eV": 4.65, "stable_charges": [3, 2, 1, 0], "further_charges_may_be_stable": true, "transition_levels": [{"charges": "+3/+2", "above_valence_band_eV": 0.03, "below_conduction_band_eV": 4.62}, {"charges": "+2/+1", "above_valence_band_eV": 1.49, "below_conduction_band_eV": 3.16}, {"charges": "+1/0", "above_valence_band_eV": 2.14, "below_conduction_band_eV": 2.51}]}, "ground_state": {"method": "r²SCAN", "program": "our DFT code", "energy_above_hull_meV_per_atom": 0, "magnetic_order": "none"}, "notes_on_the_results": {"notes": ["VASP then ran HSE06 on five of the defect's structures and on the perfect cell, with the atoms held. Those are the states that were stable in r²SCAN or might become so, with any other spin that lay lowest in PBEsol but that neither of the two could hold, and the hybrid hasn't tested any other charge. The valence-band top is the perfect cell's highest level, moved by r²SCAN's step from its k-point to the true top, and the gap of 4.7 eV is HSE06's by our DFT code. These values leave out spin–orbit coupling, which narrows the ground state's gap by 0.09 eV.", "As the Fermi level rises through the gap, the defect's charge goes from +3 to +2, then +1, then 0. (+3/+2) lies 0.03 eV above the valence-band top and 4.62 eV below the conduction-band bottom. (+2/+1) lies 1.49 eV above the valence-band top and 3.16 eV below the conduction-band bottom. (+1/0) lies 2.14 eV above the valence-band top and 2.51 eV below the conduction-band bottom. No negative state was found to be stable in the gap.", "Counting from the valence-band top, the study from r²SCAN's energies, in the same gap, has (+3/+2) at 0.63 eV; (+2/+1) at 2.18 eV; (+1/0) at 2.53 eV.", "At a charge of +3, with two unpaired electrons and 74% of the atoms' spin on one Mn, it has 6 O at 1.79 to 2.06 Å, where Zn had 6 O at 1.97 to 2.35 Å. At a charge of +2, with three unpaired electrons and 96% of the atoms' spin on one Mn, it has 6 O at 1.87 to 2.04 Å, where Zn had 6 O at 1.97 to 2.35 Å. At a charge of +1, with four unpaired electrons and 95% of the atoms' spin on one Mn, it has 6 O at 1.94 to 2.23 Å, where Zn had 6 O at 1.97 to 2.35 Å. At a charge of 0, with five unpaired electrons and 96% of the atoms' spin on one Mn, it has 6 O at 2.03 to 2.30 Å, where Zn had 6 O at 1.97 to 2.35 Å.", "At a charge of −1 the run of a structure that isn't among the stable ones in r²SCAN didn't finish soundly, and is left out.", "At a charge of +3, HSE06 leaves a force of 2.1 eV/Å, net of any in the perfect cell, on an atom, so that state might gain up to some tenths of an eV by relaxing.", "At a charge of +3 at least one starting structure didn't settle, or rearranged the whole cell, and is left out. Where Mn has a partly filled d or f shell, its levels are less sure, since its structures and spins come from semilocal functionals, and a hybrid too can misplace such a shell. That near the valence-band top, and at so high a charge, (+3/+2) may not lie in the gap at all, given the error of the correction for the cell's size.", "In the study in r²SCAN, the last hole at a charge of +3 is bound hardly more deeply, if at all, than one that traps itself in the perfect crystal, which gains 0.67 eV with its self-interaction avoided. So it may belong or pass to the host, and that charge may not be stable. In such a compound of Ta, HSE06's gap may be too wide as well as too narrow, and the levels' depths err with it."]}, "run_times": {"this_property": ["Our DFT code, r²SCAN single point (36 atoms, 24 k-points): 17 s on 4 vCPUs (AMD EPYC).", "Our DFT code, HSE06 single point with band energies (36 atoms, 18 k-points, bands at 5 k-points): 3.6 min on 16 vCPUs (AMD EPYC).", "Our DFT code, r²SCAN single point with band energies (36 atoms, 50 k-points, bands at 4 k-points): 11 s on 16 vCPUs (AMD EPYC).", "Our DFT code, r²SCAN DFPT Γ-point phonons, permittivity and Born charges with their ground state (36 atoms, 24 k-points, further k-points of its own for the field's response): 2.3 min on 16 vCPUs (AMD EPYC).", "pydefect, finite-size charge corrections, 32 runs: 2 to 4 s each on 4 vCPUs, summing to 91 s.", "Its runs, timed or not, include those on the perfect crystal, and the semilocal search for the defect's structures."]}}